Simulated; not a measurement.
{"formula": "Rb2KMg2F7", "space_group": "I4/mmm", "property": "orbital make-up of the electronic states", "method": {"name": "r²SCAN, with Löwdin's projections of the states", "program": "our DFT code", "known_error": "In our tests on 61 crystals, our DFT code and VASP agreed within 0.05 eV on a centre and 1 point on a share nine times in ten, but another choice of orbitals often changes a share by 10 to 60% of itself, and typically moves a centre by 0.1 eV, or by 0.3 for an early metal's d and 0.7 for a metal's p."}, "notes": ["Our DFT code projects the states on free atoms' orbitals, made orthogonal by Löwdin's method, and our own script averages over energy, so counts and shares are approximate.", "A shell's centre is the mean energy of the middle 80% of its filled states, over all its element's atoms, and its marks are the means around their 10% and 90% points. Its count includes its share of the bonds, so a formally empty shell has one too.", "What a shell has below the lowest energy that is counted, as in the 2s bands of N, O and F, is left out, so its count can be short.", "Energies are from the valence-band top, and states are counted down to −12 eV, or −17 for Rb 4p and K 3p. A shell may have gaps between its marks, so its centre is a mean and needn't be a level. Weight in a distant band can pull a mark far out, and the centre too.", "The shares of the highest filled and the lowest empty state are means over any states that are degenerate with them. Those within 0.3 eV can differ, since a flatter band nearby can outweigh that state.", "These states are calculated without spin–orbit coupling, which would split Rb 4p.", "The remaining notes are on the crystal's structure and ground state.", "The gap of a halide in r²SCAN is typically 25 to 35% too narrow, by our tests."], "caution": "Some of these results are doubtful; see the notes after them.", "structure": {"cell": {"a": 4.021, "c": 21.761}, "sites": [["Rb", "4e", 0, 0, 0.1855], ["K", "2a", 0, 0, 0], ["Mg", "4e", 0, 0, 0.4088], ["F", "2b", 0, 0, 0.5], ["F", "4e", 0, 0, 0.317], ["F", "8g", 0, 0.5, 0.0904]], "relaxed_in": "r²SCAN", "starting_structure": "a calculated one from the Alexandria database"}, "values": {"filled_shells": {"Rb 4p": {"electrons_per_atom": 6.0, "centre_eV": -6.91, "lower_mark_eV": -7.2, "upper_mark_eV": -6.6}, "K 3p": {"electrons_per_atom": 6.0, "centre_eV": -9.24, "lower_mark_eV": -9.3, "upper_mark_eV": -9.2}, "F 2p": {"electrons_per_atom": 5.8, "centre_eV": -1.0, "lower_mark_eV": -2.3, "upper_mark_eV": -0.2}}, "shares_within_0.3_eV_of_the_valence_band_top_percent": {"F 2p": 98, "the rest": 2}, "shares_within_0.3_eV_of_the_conduction_band_bottom_percent": {"F 2p": 2, "the rest": 98}, "shares_of_the_highest_filled_state_percent": {"F 2p": 99, "the rest": 1}, "shares_of_the_lowest_empty_state_percent": {"F 2p": 1, "the rest": 99}}, "ground_state": {"method": "r²SCAN", "program": "our DFT code", "energy_above_hull_meV_per_atom": 1, "magnetic_order": "none"}, "notes_on_the_results": {"notes": ["The highest energy at which Rb 4p holds most of the states is −6.66 eV, and the next band begins 3.05 eV above that. The highest energy at which K 3p holds most of the states is −9.11 eV, and the next band begins 1.75 eV above that.", "The rest of the states lies in shells that aren't named, such as most elements' outer s, or in no orbital, as between the atoms. At the conduction-band bottom it is so large that the named shells are a poor description. Most metals' empty p shells aren't projected on, so their neighbours' counts and shares take in part of that weight."]}, "run_times": {"this_property": ["Our DFT code, r²SCAN single point with density of states (12 atoms, 7×7×7 k-mesh, 14×14×14 k-mesh for the density of states): 13 s on 16 vCPUs (AMD EPYC)."]}}